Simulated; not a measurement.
{"property": "capture of carriers at a defect's level", "host": "rutile TiO₂", "formula": "TiO2", "space_group": "P4_2/mnm", "defect": "Os on a site of Ti", "symbol": "Os_Ti", "level": "(+2/+1)", "series": ["Capture at the levels of Os_Ti in rutile TiO₂", "Capture at the (+2/+1) level of Os_Ti in rutile TiO₂, alone and with a neighbouring defect", "Capture at the (+2/+1) level of defects on a site of Ti in rutile TiO₂", "Capture at the (+2/+1) level of Os on a cation's site, in several hosts"], "method": "Every value is calculated by DFT, and not measured, in our plane-wave PAW DFT code. Each is under its method's name: the screened hybrid HSE06; DD-r²SCAN, which is r²SCAN with a share of 1/ε∞ = 0.143 of unscreened exact exchange; the middle-range hybrid HISS; or plain r²SCAN, whose gap is too narrow. The cell has 144 sites, on r²SCAN's lattice, with one mean-value k-point and smooth cutoffs centred on 510 eV (HSE06 and HISS) and 540 eV (DD-r²SCAN and r²SCAN). Each charge's start came from a search of many sites, shapes and spins in r²SCAN and HSE06. HSE06 relaxed those starts. To find two states that a downhill path joins, one charge's structure is then given the other charge and relaxed. Each method relaxed both states at those spins, and followed each along the line through the minima, with closed shells kept unpolarised. Lower electronic states were searched for at both minima's structures, and not at the other points. The points take a looser SCF tolerance than the default, which moved a test's energy by under 0.2 meV. Where the carrier leaves its orbital on the defect, the difference of the two curves is extended as a straight line. Levels have Kumagai and Oba's correction (Phys. Rev. B 89, 195205), and count from that method's own band edges. The ions beyond the cell are added, as a second vibration that a point charge displaces, to the relaxation energies, Huang–Rhys factors, light, barriers and cross-sections. Cross-sections follow Alkauskas, Yan and Van de Walle (Phys. Rev. B 90, 075202), on each method's anharmonic curves. All take HSE06's electron–phonon coupling with the bands within 26 meV of the edge, uncorrected for the cell's charge, and a point charge's Sommerfeld factor at HSE06's harmonic mean mass. That analysis is by our own code. There is no spin–orbit coupling, dispersion term, vibrational entropy or narrowing of the gap by vibrations.", "lab_check": {"result": "This kind missed most of the marks that were set before it was compared with measurements. Only its levels passed. The figures are HSE06's, mostly for Si, Ge and GaN, and no gate oxide or silicon nitride was checked.", "levels": "Passed in HSE06 and DD-r²SCAN, and missed in the other two. 55 of 57 were found, and missed by 0.13 eV on average (10% of the gap), and by up to 0.67. DD-r²SCAN's missed by 0.13, HISS's by 0.18 and r²SCAN's by 0.28. Differences within a host missed by 0.14 eV, which is 90% of their mean size, though those over 0.2 eV had the right sign in 93% of pairs. The only three in oxides (Ga₂O₃ and ZnO) were all about 0.4 eV too shallow (34 to 71% of their depth). HSE06's gaps of GaN and AlN are 8% too narrow, and the other hybrids' 5 to 16% too wide. Oxides' gaps may be further off.", "relaxation_energies": "Missed. 20 were too large by 0.17 eV on average (53% of the measured mean), as an offset and not a factor, and the other hybrids' were larger still. In GaN about 0.07 eV of that comes from how the measured ones are defined. Changes within a host were good to 28%, and those over 0.1 eV had the right sign in 96% of pairs. Ten phonon energies were 37% too low, largely as they leave out the ions beyond the cell.", "light": "Missed. All 16 energies were too low, by 0.45 eV on average (17%; DD-r²SCAN's missed by 12% and HISS's by 11%) and by up to 1.3 in ZnO, though changes over 0.2 eV within a host all had the right sign. Ten widths in GaN were within 11% on average, but their order was unreliable.", "cross_sections": "Missed badly. 30 of 44 got a value. The 16 that release under three times their relaxation energy were off by a median factor of 10, and by up to 10⁵. The other 14 were off by a median factor of about 6,000, and by up to 10¹⁰ or more, nearly all too low, as were all 7 at attractive centres.", "barriers": "Missed. The cross-sections' own had a value for only 11, which missed by 0.02 eV on average, or as much as their size. Of the 16 classical barriers on the curves, 8 were under 0.1 eV, and the rest were 0.12 to 2.3 eV. So a high barrier or a small cross-section here doesn't show that the real capture is slow."}, "known_error": "A random sample, of 69 levels of 25 defects, was repeated in HSE06 in a cell about twice as large, at one k-point. In gaps over 2 eV the levels moved by 0.3% of the gap on average, the relaxation energies by 1.5% of their mean and the barriers by 5% of theirs. In narrower gaps those were 1.3%, 7% and 27%, the last mostly in a few cases. Cross-sections typically moved under twofold, but at worst by over 10⁵ (in Ge). By the later, fuller set of those repeats, about one in nine distances between the minima, and one in seven Huang–Rhys factors, moved by 10% or more. Searching 26 crossings in all coordinates changed their barriers by about 20% of their mean, and lowered 5 by over 0.1 eV. In a small cell, VASP's HSE06 repeated 172 sums of the two relaxation energies to 0.3% of their mean in the wider gaps, and to 0.5% in the narrower. In one more it ended in another electronic state, and was 55% higher. A barrier that rests on an extended curve is rough. Searching 47 defects again, with three times the random moves, found a state that was over 0.1 eV lower at 5 of their 154 stable charges (3%), all in oxides.", "definitions": "Q is the mass-weighted distance along the straight line from the higher charge's minimum (x = 0) to the lower's (x = 1). A charge's relaxation energy is its energy at the other's structure above its own minimum. Its phonon energy is from the cell's curvature along Q about that minimum, and its Huang–Rhys factor counts the phonons in its relaxation. A barrier on the curves is the least classical energy at which the two states meet, with the carrier at its band's edge. Tunnelling or a crossing off the line can make a real activation energy far lower, and a repulsive centre's field adds to it. Marcus's is (released − λ)²/4λ, for the mean relaxation energy λ, where the two are within twofold. A capture is inverted if it releases more than the final charge's relaxation energy. Light's energies are vertical ones, between the level and that band's edge. They're given where they lie in the gap and both charges keep the carrier on the defect, and don't show that it glows. A width is at half height, for a Gaussian. It takes one vibration along the line for all those in the cell, and so is narrower than they would give wherever soft and stiff ones both take part. A cross-section is for direct capture by many phonons alone, into one final structure, and is the coefficient over √(3kT/m), with the density-of-states mass. It leaves out capture through excited or hydrogen-like states, other vibrations, Auger capture and light, so a real one can be far larger. The carrier is taken to be in its band, though many oxides trap holes by themselves. A host's atom between the sites, with an empty site beside it, has sometimes just swung aside by about 1 Å, with its bonds whole. A small v is a vacancy.", "notes_with_values_in_HSE06_unless_they_name_another_method": ["This host has a very soft polar vibration, so its values depend more than most on the cell and the lattice.", "In this host HSE06 traps a hole with no defect, about 0.23 eV from its band's edge, and an electron about 0.21 eV from its own. So a defect binds one only by as much as its level is deeper than that.", "Some of these results are doubtful; see the notes after them."], "band_gap_eV": {"HSE06": 3.42, "DD-r²SCAN": 3.47, "HISS": 4.16, "r²SCAN": 2.22}, "level_above_valence_band_eV": {"HSE06": 1.29, "DD-r²SCAN": 1.28, "HISS": 1.44, "r²SCAN": 0.84}, "distance_between_the_minima_u½Å": {"HSE06": 1.74, "DD-r²SCAN": 1.53, "HISS": 1.73, "r²SCAN": 1.25}, "longest_move_of_an_atom_Å": {"HSE06": 0.09, "DD-r²SCAN": 0.08, "HISS": 0.09, "r²SCAN": 0.07}, "part_of_each_relaxation_energy_from_ions_beyond_the_cell_eV": 0.26, "states": [{"charge": 2, "net_spin_μB": 2, "structure_in_HSE06": "One Os lies on a 6-fold site of Ti, with 6 O at 1.85 to 1.96 Å.", "relaxation_energy_eV": {"HSE06": 0.8, "DD-r²SCAN": 0.76, "HISS": 0.91, "r²SCAN": 0.64}, "phonon_energy_meV": {"HSE06": 41, "DD-r²SCAN": 45, "HISS": 45, "r²SCAN": 47}, "Huang_Rhys_factor": {"HSE06": 16.0, "DD-r²SCAN": 14.0, "HISS": 17.0, "r²SCAN": 11.0}}, {"charge": 1, "net_spin_μB": 3, "structure_in_HSE06": "One Os lies on a 6-fold site of Ti, with 6 O at 1.94 to 1.96 Å.", "relaxation_energy_eV": {"HSE06": 0.89, "DD-r²SCAN": 0.84, "HISS": 1.0, "r²SCAN": 0.69}, "phonon_energy_meV": {"HSE06": 42, "DD-r²SCAN": 46, "HISS": 45, "r²SCAN": 49}, "Huang_Rhys_factor": {"HSE06": 18.0, "DD-r²SCAN": 16.0, "HISS": 19.0, "r²SCAN": 12.0}}], "electron_capture": {"reaction": "Os_Ti(+2) + e⁻ → Os_Ti(+1)", "centre": "attractive", "energy_released_eV": {"HSE06": 2.13, "DD-r²SCAN": 2.19, "HISS": 2.72, "r²SCAN": 1.38}, "Marcus's_barrier_eV": {"HSE06": 0.49, "DD-r²SCAN": 0.6, "HISS": 0.81, "r²SCAN": 0.19}, "emitted_light_eV": {"HSE06": 1.24, "DD-r²SCAN": 1.35, "HISS": 1.72, "r²SCAN": 0.69}, "its_width_at_0_K_eV": {"HSE06": 0.54, "DD-r²SCAN": 0.53, "HISS": 0.57, "r²SCAN": 0.5}, "absorbed_light_that_frees_the_carrier_eV": {"HSE06": 2.93, "DD-r²SCAN": 2.95, "HISS": 3.63, "r²SCAN": 2.01}, "doubts_on_the_cross_section": "The coupling along the line is very weak, as it is where symmetry forbids it, so other vibrations, or a band just past the edge, may carry the capture. With the coupling at Os_Ti(+2) instead, HSE06 gives 2.1e-23 cm². An attractive centre often captures much faster through its hydrogen-like states.", "direct_multiphonon_cross_section_at_300_K_cm²": {"HSE06": 8e-22, "DD-r²SCAN": 1.3e-22, "HISS": 4e-24, "r²SCAN": 7.5e-20}, "its_range_among_the_hybrids_in_decades": 2.3, "in_HSE06": {"coupling_eV_per_u½Å": 0.0007, "coupling_taken_at": "Os_Ti(+1)", "Sommerfeld_factor_at_300_K": 1.3, "coefficient_at_300_K_cm³_per_s": 9.8e-15, "cross_section_cm²": {"150 K": 3.7e-22, "450 K": 2.3e-21}, "its_activation_energy_near_300_K_eV": 0.06}}, "hole_capture": {"reaction": "Os_Ti(+1) + h⁺ → Os_Ti(+2)", "centre": "repulsive", "energy_released_eV": {"HSE06": 1.29, "DD-r²SCAN": 1.28, "HISS": 1.44, "r²SCAN": 0.84}, "barrier_rests_on_an_extended_curve_in": "HSE06, DD-r²SCAN, HISS and r²SCAN", "barrier_on_the_curves_eV": {"HISS": 0.07, "r²SCAN": 0.02}, "Marcus's_barrier_eV": {"HSE06": 0.06, "DD-r²SCAN": 0.07, "HISS": 0.06, "r²SCAN": 0.01}, "emitted_light_eV": {"HSE06": 0.49, "DD-r²SCAN": 0.52, "HISS": 0.53, "r²SCAN": 0.2}, "absorbed_light_that_frees_the_carrier_eV": {"HSE06": 2.18, "DD-r²SCAN": 2.13, "HISS": 2.43, "r²SCAN": 1.53}, "doubts_on_the_cross_section": "With the coupling at Os_Ti(+1) instead, HSE06 gives 1.2e-16 cm².", "direct_multiphonon_cross_section_at_300_K_cm²": {"HSE06": 8.8e-18, "DD-r²SCAN": 5.4e-18, "HISS": 1.2e-17, "r²SCAN": 2.4e-17}, "its_range_among_the_hybrids_in_decades": 0.3, "in_HSE06": {"coupling_eV_per_u½Å": 0.0027, "coupling_taken_at": "Os_Ti(+2)", "Sommerfeld_factor_at_300_K": 0.79, "coefficient_at_300_K_cm³_per_s": 6.3e-11, "cross_section_cm²": {"150 K": 8.5e-18, "450 K": 1e-17}, "its_activation_energy_near_300_K_eV": 0.01}}, "agreement_between_methods": {"the_level_lies": {"in the gap's lower half": "HSE06, DD-r²SCAN, HISS and r²SCAN"}, "the_lower_barrier_on_the_curves_is": {"the hole's": "HSE06, DD-r²SCAN, HISS and r²SCAN"}, "the_electron's_capture_is": {"inverted": "HSE06, DD-r²SCAN, HISS and r²SCAN"}, "the_hole's_capture_is": {"inverted": "HSE06, DD-r²SCAN, HISS and r²SCAN"}, "range_of_λ_among_the_hybrids_as_percent_of_its_mean": 18}, "atoms_in_HSE06": {"orbital_that_takes_the_carrier": "By Löwdin's projections at x = 0.5 and one k-point, which can make like atoms differ, it has 45% on Os1 (mostly d), 12% on O2 (mostly p), 12% on O3 (mostly p), 10% on O1 (mostly p) and 6% on O6 (mostly p), and 2% on the half of the atoms that is furthest from the defect.", "bonds_and_near_distances_that_change_most_Å_from_+2_to_+1": ["Ti3–O1 2.112 → 2.004", "O1–Ti4 2.112 → 2.005", "O2–Ti2 2.102 → 2.004", "Ti5–O2 2.112 → 2.015", "Ti1–O3 2.101 → 2.004", "Ti6–O3 2.110 → 2.014"], "columns": "atom | place at x = 0, in Å from the defect's middle | move to x = 1, in Å | moments at x = 0 and 1, in μB | Bader charges likewise", "nearest_atoms": ["Os1 | 0.00 0.00 0.00 | 0.02 0.02 0.00 | 1.31 2.02 | 2.72 2.51", "O1 | -1.31 -1.31 0.00 | -0.04 -0.04 0.00 | 0.09 0.10 | -1.09 -1.17", "O2 | -0.83 0.92 -1.39 | -0.04 0.01 -0.08 | 0.07 0.14 | -1.08 -1.16", "O3 | 0.92 -0.83 1.39 | 0.01 -0.04 0.08 | 0.07 0.14 | -1.09 -1.16", "O4 | -0.88 0.93 1.47 | 0.01 0.00 0.00 | 0.13 0.14 | -1.15 -1.16", "O5 | 0.93 -0.88 -1.47 | 0.00 0.01 0.00 | 0.13 0.14 | -1.15 -1.16", "O6 | 1.39 1.39 0.00 | 0.02 0.03 0.00 | 0.04 0.08 | -1.17 -1.18", "Ti1 | -0.03 0.04 3.05 | 0.03 -0.04 -0.03 | 0.02 0.02 | 2.45 2.46", "Ti2 | 0.04 -0.03 -3.05 | -0.05 0.03 0.03 | 0.02 0.02 | 2.45 2.46", "Ti3 | -2.37 -2.32 1.53 | 0.04 0.04 -0.04 | 0.01 0.01 | 2.45 2.46", "Ti4 | -2.32 -2.36 -1.53 | 0.04 0.03 0.04 | 0.01 0.01 | 2.45 2.46", "Ti5 | -2.30 2.43 -1.47 | 0.04 -0.05 0.00 | 0.01 0.01 | 2.46 2.46", "Ti6 | 2.44 -2.29 1.48 | -0.06 0.03 0.00 | 0.01 0.01 | 2.45 2.46"]}, "curves_in_HSE06": {"columns": "x | Q in u½Å | the cell's energy in eV above its own minimum, of Os_Ti(+2) | of Os_Ti(+1). Brackets mark a point that the curve leaves out, as one charge's electrons are changing their state there or before it, and a dash one that wasn't obtained.", "points": ["-1.92 | -3.33 | 2.623 | –", "-1.44 | -2.51 | 1.420 | (3.485)", "-0.97 | -1.69 | 0.616 | 2.492", "-0.49 | -0.85 | 0.149 | 1.411", "0.00 | 0.00 | 0.000 | 0.633", "0.25 | 0.43 | 0.037 | 0.355", "0.50 | 0.87 | 0.145 | 0.157", "0.75 | 1.30 | 0.319 | 0.039", "1.00 | 1.74 | 0.542 | 0.000", "1.47 | 2.55 | (1.047) | 0.141", "1.97 | 3.41 | – | 0.606", "2.46 | 4.27 | – | 1.412", "2.96 | 5.14 | – | 2.617"]}, "host_crystal": {"primitive_cell_Å": ["0.0000 0.0000 2.9532", "4.5962 0.0000 0.0000", "0.0000 4.5962 0.0000"], "supercell_matrix": [[3, 0, 2], [-3, 2, 0], [-3, 0, 2]], "nearest_image_Å": 12.8, "means_over_directions_in_r²SCAN": {"optical_permittivity": 7.0, "static_permittivity": 562.0, "mean_longitudinal_optical_phonon_meV": 95}, "masses_of_one_band_and_valley_in_HSE06": {"electron": {"density_of_states": 0.89, "harmonic_mean": 0.84}, "hole": {"density_of_states": 2.6, "harmonic_mean": 2.6}}}, "notes_on_the_results": {"notes_with_values_in_HSE06_unless_they_name_another_method": ["In HISS the carrier changes its orbital on the defect between the minima. The curves keep to one orbital, so barriers beyond that change are less sure."]}, "run_times": ["HSE06 relaxation and search for lower electronic states in our DFT code, 3 runs (144 atoms): 48 to 93 s each on one H100.", "HSE06 in our DFT code: both charges' relaxations, the points of both curves, and the searches for lower electronic states (144 atoms): 243 s on one H100.", "HSE06 relaxation of the perfect supercell, and band edges in the primitive cell, in our DFT code (144 atoms): 18 s on one H200.", "HSE06 electron–phonon couplings with the band edges in our DFT code (144 atoms): 148 s on one H100.", "DD-r²SCAN in our DFT code: both charges' relaxations, the points of both curves, and the searches for lower electronic states (144 atoms): 329 s on one H100.", "DD-r²SCAN relaxation of the perfect supercell, and band edges in the primitive cell, in our DFT code (144 atoms): 30 s on one H200.", "HISS in our DFT code: both charges' relaxations, the points of both curves, and the searches for lower electronic states (144 atoms): 360 s on one H100.", "HISS relaxation of the perfect supercell, and band edges in the primitive cell, in our DFT code (144 atoms): 29 s on one H100.", "r²SCAN in our DFT code: both charges' relaxations, the points of both curves, and the searches for lower electronic states (144 atoms): 1,550 s on 32 vCPUs (AMD EPYC 9755).", "r²SCAN relaxation of the perfect supercell, and band edges in the primitive cell, in our DFT code (144 atoms): 14 s on 32 vCPUs (AMD EPYC)."]}